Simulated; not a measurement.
{"material": "amorphous SiO₂/largely crystalline HfO₂ with an oxide layer of 75% Ba and 25% W", "family": "dipole layers between amorphous silica and largely crystalline hafnia", "design": {"dopant": "W", "codopant": "Ba", "share": 75}, "added_cations_1e14_per_cm2": {"Ba": 5.44, "W": 1.81}, "method": "Learned potentials made this structure. NEP89 quenched the two films, and PET-MAD relaxed them, and then, with every mass set to 25 u, melted the middle of the stack at 5000 K, held it at 3200 K for 4.5 ps, cooled it to 1400 K in 9 ps and then to 100 K, and relaxed it. r²SCAN at 500 eV (PAW, Γ point, dipole correction) then relaxed it for up to 12 steps, towards 0.12 eV/Å. Atoms tagged 0 stayed where the potentials put them, and those tagged 2 moved as one body. The undoped stacks' and crystalline oxides' values were calculated beforehand in the DFT code, with the same PAW files. A threshold shift is the vacuum step of a blank, which is the same stack with a layer of HfO₂, less this stack's.", "check_against_measurements": "This method missed its check: for six elements, differences between mean shifts were 0.32 V off, where 0.25 was allowed and predicting no change gives 0.44. That supports a large change's direction, and not its size. The other quantities are unchecked. No measured shift was compared for Ba. No measured shift was compared for W.", "limits": "There is no silicon channel, gate metal or fixed charge, and the layer was put at the interface by hand. The potentials have no explicit long-range electrostatics. PET-MAD's energies favour large dipoles more than r²SCAN's do, so it probably exaggerates differences between layers. The slab's free faces can set its gap. The melt's height is fixed by an assumed volume for each oxide, which the added thickness mostly repeats.", "note": "This is one small glass. Its step scatters from glass to glass by 0.6 to 1.2 V, depending on the layer, so only the mean of many is a prediction. A state's shares are as the DFT code divides it among the atoms, and another division would give other shares.", "zero_of_the_shifts": "The blank only adds HfO₂ to HfO₂, which should shift nothing, yet its vacuum step lies 0.26 ± 0.05 V from that of the stack with no layer, for an unknown cause. So the zero of these shifts is unsure by about that much, and those from the blank were mostly more negative than the measured ones.", "threshold_shift_of_all_cells_V": {"mean": -1.109, "standard_error": 0.077, "cells": 126, "mean_from_the_stack_with_no_layer": -0.844}, "r2SCAN": {"vacuum_step_hafnia_less_silica_eV": -0.238, "slab_gap_eV": 3.396, "highest_filled_state_shares": {"Si": 0.02, "O": 0.95, "Hf": 0.0, "Ba": 0.03, "W": 0.0}, "lowest_empty_state_shares": {"Si": 0.0, "O": 0.44, "Hf": 0.03, "Ba": 0.01, "W": 0.52}, "threshold_shift_V": -0.383, "largest_force_left_eV_per_angstrom": 0.109, "dopants": {"Ba": {"effective_coordination_number": 6.18, "oxygen_bond_angstrom": 2.762, "share_of_its_oxygens_on_Si": 0.67, "share_of_its_oxygens_on_Hf": 0.37}, "W": {"effective_coordination_number": 3.93, "oxygen_bond_angstrom": 1.778, "share_of_its_oxygens_on_Si": 0.12, "share_of_its_oxygens_on_Hf": 0.25}}, "Si_O_Si_bridges": 40, "oxygens_on_one_Si": 16, "O_O_bonds": 0}, "structure_from_the_learned_potentials": {"cell_angstrom": [10.5, 10.5, 30.0], "elements": "Si O O Si Si O O O O Si O O O Si O Si O Si O O O O Si O Si Si Si Si O O Si O O O Si Si Si Si O O O O Si O O O Si O O O O O O O O Si O O O O O O O O O Si O Si O Si O Si O O O Hf O O Hf O Hf Hf Hf O O Hf Hf O Hf O O O Hf O Hf O O O O O Hf Hf O O Hf O Hf O O O O O O Hf Hf O O Hf O O O O O Hf O Hf O O O Hf O Hf O O O Hf Hf O O Hf O O O O O O Ba Ba W O O O O W O Ba Ba O Ba O O Ba O O", "tags": "01111010111010101101110001110011001101001000010100111111110111100010000121221121212121122221121111212221221111211112212212112222221221121211212111111111111111111111", "positions_angstrom": [[6.169, 8.598, 8.467], [1.61, 9.702, 10.652], [9.331, 3.012, 9.717], [0.213, 10.452, 11.088], [9.624, 3.363, 13.99], [3.147, 6.063, 6.708], [2.573, 5.054, 10.844], [7.966, 6.501, 5.965], [5.429, 8.356, 9.906], [9.982, 7.651, 11.915], [0.433, 4.091, 14.566], [3.481, 0.656, 8.128], [10.215, 6.526, 18.824], [1.668, 5.991, 7.398], [6.114, 8.709, 12.575], [1.436, 3.488, 6.099], [1.884, 9.188, 13.329], [4.305, 1.871, 17.879], [7.749, 8.847, 8.659], [3.81, 2.858, 11.648], [5.17, 1.127, 10.175], [3.627, 8.09, 11.712], [9.06, 3.06, 6.445], [9.16, 4.525, 7.089], [2.323, 1.757, 8.316], [9.276, 4.101, 10.904], [6.351, 5.383, 10.487], [1.334, 5.977, 10.295], [2.502, 4.258, 5.086], [5.231, 5.897, 5.308], [8.237, 7.421, 9.329], [7.702, 4.615, 11.015], [0.892, 1.212, 8.837], [1.892, 6.64, 8.878], [5.253, 7.958, 11.48], [8.538, 9.526, 16.07], [6.396, 6.218, 6.452], [2.64, 9.389, 11.911], [6.425, 4.864, 7.389], [9.197, 1.808, 7.478], [0.978, 7.163, 11.353], [5.918, 7.503, 7.308], [6.14, 3.351, 6.812], [2.119, 2.193, 6.763], [5.834, 2.175, 7.882], [2.938, 2.99, 9.205], [3.899, 4.96, 5.735], [5.633, 1.432, 12.906], [10.445, 3.09, 5.504], [4.702, 3.563, 6.063], [8.354, 7.819, 16.42], [3.56, 0.216, 12.075], [10.444, 5.123, 10.355], [9.641, 3.487, 12.32], [5.7, 6.331, 11.661], [3.615, 3.855, 10.405], [5.095, 4.461, 9.994], [9.533, 0.46, 10.033], [7.493, 2.953, 5.93], [1.837, 0.681, 15.408], [6.962, 6.406, 9.4], [8.835, 7.439, 10.791], [9.624, 9.483, 14.859], [9.209, 6.753, 8.296], [0.376, 6.528, 6.478], [5.028, 0.92, 8.546], [9.937, 9.282, 11.986], [9.854, 1.72, 8.961], [5.696, 10.062, 8.046], [9.309, 6.097, 6.848], [1.32, 4.409, 7.459], [4.603, 1.413, 11.706], [7.392, 10.202, 23.096], [7.416, 8.765, 19.245], [2.139, 2.466, 24.862], [5.643, 3.838, 23.387], [4.022, 2.311, 16.396], [0.497, 6.768, 16.16], [3.894, 6.421, 24.489], [5.327, 0.613, 17.801], [2.142, 3.836, 23.389], [5.83, 10.038, 19.497], [9.142, 9.088, 23.389], [5.603, 3.619, 21.24], [5.645, 5.276, 24.913], [7.396, 2.12, 20.788], [9.222, 10.156, 19.489], [7.391, 7.676, 22.905], [0.394, 6.423, 24.489], [0.39, 7.675, 22.905], [9.142, 7.718, 24.862], [5.475, 1.066, 20.788], [2.064, 10.172, 19.698], [5.644, 0.026, 24.912], [0.456, 7.435, 20.767], [3.085, 1.353, 18.858], [9.23, 6.256, 21.061], [9.193, 1.099, 21.014], [2.14, 7.716, 24.864], [8.187, 3.915, 14.48], [2.142, 9.087, 23.391], [7.394, 6.423, 24.488], [3.887, 7.675, 22.906], [7.487, 0.79, 19.268], [0.393, 1.174, 24.487], [0.392, 10.201, 23.099], [0.423, 2.311, 20.732], [5.718, 8.825, 21.243], [0.497, 8.887, 19.345], [9.005, 4.961, 17.058], [0.389, 2.424, 22.903], [5.87, 4.995, 16.153], [9.096, 3.572, 21.28], [9.103, 4.77, 19.643], [7.432, 7.455, 20.781], [9.142, 0.026, 24.913], [3.886, 2.424, 22.903], [5.802, 4.826, 19.575], [0.394, 4.952, 23.1], [2.143, 0.025, 24.913], [2.184, 3.541, 21.222], [5.64, 2.468, 24.858], [9.135, 10.165, 17.411], [3.827, 7.545, 20.773], [2.145, 5.275, 24.914], [3.893, 1.174, 24.487], [9.14, 2.468, 24.858], [3.893, 4.951, 23.099], [5.64, 7.717, 24.861], [9.143, 3.838, 23.387], [7.444, 3.508, 19.254], [7.393, 1.174, 24.485], [3.892, 10.2, 23.099], [7.196, 10.206, 15.504], [4.498, 6.072, 18.443], [5.642, 9.088, 23.388], [3.755, 2.342, 20.797], [7.388, 2.427, 22.902], [5.504, 6.326, 20.89], [0.552, 0.172, 14.125], [9.144, 5.276, 24.913], [9.12, 8.824, 21.191], [7.394, 4.953, 23.097], [2.142, 8.859, 21.314], [9.669, 6.862, 13.235], [4.662, 3.172, 18.876], [7.275, 6.275, 14.058], [1.708, 6.164, 13.941], [4.431, 5.917, 16.619], [2.176, 1.015, 21.161], [0.435, 0.881, 19.219], [9.669, 1.771, 14.468], [2.192, 6.477, 20.49], [9.589, 6.611, 17.132], [3.873, 9.077, 19.344], [1.36, 2.86, 16.702], [7.355, 2.396, 16.447], [4.469, 7.433, 15.71], [4.31, 10.415, 15.0], [0.138, 3.594, 19.174], [0.547, 1.017, 12.227], [7.744, 0.198, 12.869], [2.964, 5.089, 16.101], [7.424, 6.019, 19.233]]}, "structure_after_r2SCAN": {"cell_angstrom": [10.5, 10.5, 30.0], "elements": "Si O O Si Si O O O O Si O O O Si O Si O Si O O O O Si O Si Si Si Si O O Si O O O Si Si Si Si O O O O Si O O O Si O O O O O O O O Si O O O O O O O O O Si O Si O Si O Si O O O Hf O O Hf O Hf Hf Hf O O Hf Hf O Hf O O O Hf O Hf O O O O O Hf Hf O O Hf O Hf O O O O O O Hf Hf O O Hf O O O O O Hf O Hf O O O Hf O Hf O O O Hf Hf O O Hf O O O O O O Ba Ba W O O O O W O Ba Ba O Ba O O Ba O O", "tags": "01111010111010101101110001110011001101001000010100111111110111100010000121221121212121122221121111212221221111211112212212112222221221121211212111111111111111111111", "positions_angstrom": [[6.169, 8.598, 8.467], [1.723, 9.803, 10.665], [9.33, 3.004, 9.733], [0.279, 10.504, 11.044], [9.803, 3.728, 13.947], [3.147, 6.063, 6.708], [2.546, 5.072, 10.833], [7.966, 6.501, 5.965], [5.392, 8.367, 9.886], [10.003, 7.729, 11.905], [0.626, 4.51, 14.413], [3.481, 0.656, 8.128], [10.553, 7.26, 18.663], [1.668, 5.991, 7.398], [6.302, 8.832, 12.462], [1.436, 3.488, 6.099], [1.898, 9.384, 13.328], [4.564, 2.673, 17.706], [7.749, 8.847, 8.659], [3.813, 2.913, 11.631], [5.186, 1.165, 10.155], [3.716, 8.216, 11.819], [9.06, 3.06, 6.445], [9.16, 4.525, 7.089], [2.323, 1.757, 8.316], [9.281, 4.166, 10.853], [6.342, 5.433, 10.513], [1.317, 5.998, 10.284], [2.502, 4.258, 5.086], [5.231, 5.897, 5.308], [8.247, 7.429, 9.338], [7.69, 4.619, 10.972], [0.892, 1.212, 8.837], [1.892, 6.64, 8.878], [5.334, 8.049, 11.487], [8.73, 10.095, 16.008], [6.396, 6.218, 6.452], [2.728, 9.527, 11.957], [6.425, 4.864, 7.389], [9.197, 1.808, 7.478], [0.978, 7.194, 11.33], [5.918, 7.503, 7.308], [6.14, 3.351, 6.812], [2.119, 2.193, 6.763], [5.834, 2.175, 7.882], [2.946, 3.005, 9.185], [3.899, 4.96, 5.735], [5.769, 1.622, 12.809], [10.445, 3.09, 5.504], [4.702, 3.563, 6.063], [8.574, 8.454, 16.463], [3.653, 0.34, 12.138], [10.423, 5.172, 10.238], [9.715, 3.664, 12.285], [5.729, 6.407, 11.69], [3.601, 3.897, 10.387], [5.073, 4.536, 9.999], [9.548, 0.455, 10.003], [7.493, 2.953, 5.93], [2.088, 1.073, 15.33], [6.957, 6.437, 9.407], [8.853, 7.43, 10.8], [9.776, 9.937, 14.773], [9.209, 6.753, 8.296], [0.376, 6.528, 6.478], [5.028, 0.92, 8.546], [9.986, 9.346, 11.893], [9.854, 1.72, 8.961], [5.696, 10.062, 8.046], [9.309, 6.097, 6.848], [1.32, 4.409, 7.459], [4.674, 1.517, 11.68], [7.705, 10.994, 22.93], [7.703, 9.549, 19.105], [2.451, 3.258, 24.696], [5.955, 4.629, 23.221], [4.133, 2.981, 16.226], [0.808, 7.541, 15.973], [4.207, 7.213, 24.324], [5.644, 1.455, 17.652], [2.454, 4.628, 23.223], [6.122, 10.824, 19.36], [9.454, 9.88, 23.223], [5.915, 4.411, 21.059], [5.957, 6.068, 24.747], [7.704, 2.901, 20.644], [9.535, 10.909, 19.355], [7.703, 8.468, 22.739], [0.707, 7.215, 24.324], [0.702, 8.467, 22.739], [9.454, 8.509, 24.697], [5.787, 1.863, 20.628], [2.374, 10.932, 19.542], [5.956, 0.818, 24.746], [0.767, 8.205, 20.626], [3.391, 2.12, 18.719], [9.544, 7.033, 20.901], [9.509, 1.866, 20.851], [2.452, 8.508, 24.699], [8.378, 4.262, 14.481], [2.454, 9.879, 23.225], [7.706, 7.214, 24.323], [4.199, 8.467, 22.74], [7.804, 1.568, 19.117], [0.705, 1.965, 24.321], [0.704, 10.992, 22.933], [0.735, 3.075, 20.573], [6.012, 9.617, 21.077], [0.802, 9.647, 19.181], [9.345, 5.647, 16.878], [0.701, 3.216, 22.737], [6.032, 5.629, 16.43], [9.402, 4.345, 21.122], [9.407, 5.527, 19.496], [7.737, 8.223, 20.625], [9.454, 0.818, 24.747], [4.198, 3.216, 22.738], [6.106, 5.612, 19.41], [0.706, 5.744, 22.934], [2.455, 0.817, 24.747], [2.493, 4.318, 21.043], [5.952, 3.259, 24.692], [9.364, 10.91, 17.242], [4.142, 8.289, 20.59], [2.457, 6.066, 24.748], [4.205, 1.965, 24.322], [9.452, 3.259, 24.693], [4.205, 5.743, 22.933], [5.952, 8.509, 24.695], [9.455, 4.63, 23.221], [7.749, 4.272, 19.106], [7.705, 1.966, 24.32], [4.204, 10.992, 22.933], [7.368, 10.717, 15.438], [4.628, 6.94, 18.506], [5.954, 9.88, 23.222], [4.051, 3.128, 20.634], [7.7, 3.219, 22.736], [5.851, 7.105, 20.763], [0.762, 0.553, 14.098], [9.456, 6.068, 24.747], [9.432, 9.606, 21.029], [7.706, 5.745, 22.931], [2.465, 9.636, 21.14], [9.723, 7.06, 13.289], [4.93, 3.982, 18.68], [7.375, 6.568, 14.145], [1.956, 6.561, 13.89], [4.568, 6.598, 16.702], [2.477, 1.788, 20.998], [0.742, 1.646, 19.034], [9.953, 2.169, 14.485], [2.484, 7.236, 20.402], [9.932, 7.296, 16.98], [4.187, 9.86, 19.165], [1.539, 3.326, 16.583], [7.84, 2.811, 16.606], [4.687, 8.02, 15.665], [4.601, 10.986, 15.071], [0.421, 4.336, 19.01], [0.553, 1.153, 12.119], [7.922, 0.451, 12.786], [3.122, 5.722, 16.205], [7.735, 6.787, 19.082]]}, "run_times": ["melt and quench of 2 cells with the learned potential PET-MAD, 64 runs (164 atoms): 1,806 to 5,911 s each on 4 vCPUs (AMD EPYC, Intel Xeon).", "r²SCAN relaxation, 127 runs (164 atoms): 127 to 850 s each on 16 vCPUs (AMD EPYC, Intel Xeon).", "HSE06 single point, 4 runs (164 atoms): 457 to 719 s each on 16 vCPUs (AMD EPYC)."]}